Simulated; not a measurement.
{"formula": "TlS", "space_group": "I4/mcm", "property": "relaxed structure and formation energy", "method": {"name": "r²SCAN+rVV10", "program": "our DFT code", "known_error": "On compounds with a large volume per atom in our tests, it missed measured formation enthalpies by 0.06 eV per atom and volumes by 1.7% on average. Its competing phases and elements may have used any of our builds. Put on one zero, their energies agreed within 0.13 meV per atom in nine of ten, but about one magnetic run in fifty ended in another state."}, "notes": ["A learned potential took the relaxation's first steps, and DFT finished it. No distortion of lower symmetry was looked for, except any that an order of spins or orbitals brings, so the crystal may be unstable against one.", "The values with spin–orbit coupling rest on a further run, with no atom moved. All the others leave it out. In our tests on six compounds, our DFT code and VASP differed by 0.01 eV per atom on average in the coupling's effect on the formation energy.", "The hull is built from a list of measured and predicted phases of these elements, in the same method. Most of those were relaxed by a learned potential and then loosely by DFT, which in a few left the potential's cell as it was.", "Without spin–orbit coupling, which lowers free atoms of Tl, Pb, Bi and Po, the cohesive energy is too high.", "A label such as Tl1 counts that element's sites, in the structure's order.", "The formation energy is relative to hcp Tl and orthorhombic S₈.", "Without spin–orbit coupling, a narrow gap in r²SCAN+rVV10 of a compound of Sb, Te, Hg or Tl can be too wide as well as too narrow."], "caution": "Some of these results are doubtful; see the notes after them.", "values": {"formation_energy_eV_per_atom": -0.329, "energy_above_hull_meV_per_atom": 0, "cohesive_energy_eV_per_atom": 3.04, "band_gap_eV": 0.6, "gap_is_direct": false, "least_direct_gap_eV": 1.18, "density_g_per_cm3": 7.61, "volume_Å3_per_atom": 25.8, "magnetic_order": "none", "formation_energy_with_spin_orbit_eV_per_atom": -0.283, "band_gap_with_spin_orbit_eV": 0.58, "least_direct_gap_with_spin_orbit_eV": 0.96, "dimensions_of_bonding": 3, "is_polar": false, "nearest_neighbours_Å": {"Tl–S": 2.57}, "neighbours": {"Tl1": "8 S at 3.34 Å and 2 Tl at 3.43 Å [TlS₈ square antiprism]", "Tl2": "4 S at 2.57 Å [TlS₄ tetrahedron, angles 96 to 116°]", "S": "6 Tl (2 at 2.57 and 4 at 3.34 Å, the nearest two 84° apart)"}, "lowest_mixture_of_other_formulas": [{"formula": "Tl4S3", "space_group": "P2_1/c", "share_of_atoms": 0.75, "formation_energy_eV_per_atom": -0.371, "structure_is_from": "the Materials Project"}, {"formula": "Tl2S5", "space_group": "P2_12_12_1", "share_of_atoms": 0.25, "formation_energy_eV_per_atom": -0.2, "structure_is_from": "the Materials Project"}], "energy_above_that_mixture_meV_per_atom": -1}, "measured": ["Measured at an unlisted temperature: a = 7.786 Å and c = 6.800 Å (Hahn and Klingler, Zeitschrift für anorganische und allgemeine Chemie 260, 110, 1949; COD 1538054). The relaxed volume is 0.2% larger. In the measured cell, the relaxed fractional coordinates put every atom within 0.05 Å of its measured place.", "Measured: band gap 0.9 eV.", "Measured: density 7.61 g/cm³ (tetragonal).", "Measured: formation enthalpy -52.72 kJ/mol (298 K).", "Measured on TlS (TlS II, α-NaFeO2 type, R-3m): optical gap 1.0 eV (298 K, metastable high-pressure phase, measured at ambient pressure; approximate, ±0.1 eV, optical absorption).", "Measured on TlS (α-NaFeO2 type, R-3m): optical gap 1.0 eV (normal conditions, approximate, optical absorption).", "Measured on TlS (TlS II, α-NaFeO2 type, R-3m): optical gap 1.0 eV (298 K, high-pressure phase retained at ambient pressure, uncertainty 0.1 eV, optical absorption).", "Measured: volume 25.76 Å³/atom (diffraction)."], "structure": {"cell": {"a": 7.761, "c": 6.855}, "sites": [["Tl", "4a", 0, 0, 0.25], ["Tl", "4b", 0, 0.5, 0.25], ["S", "8h", 0.1745, 0.6745, 0]], "relaxed_in": "r²SCAN+rVV10", "before_relaxation": {"source": "a measured one from the Crystallography Open Database", "space_group": "I4/mcm", "cell": {"a": 7.786, "c": 6.8}, "sites": [["Tl", "4a", 0, 0, 0.25], ["Tl", "4b", 0, 0.5, 0.25], ["S", "8h", 0.179, 0.679, 0]]}}, "notes_on_the_results": {"notes": ["With a gap as narrow as this crystal's, r²SCAN+rVV10 can put the wrong valley lowest, as it does in Ge.", "Through its 8 S, Tl1 shares faces with 2 Tl, edges with 8 Tl, and corners with 16 Tl. Through its 4 S, Tl2 shares edges with 6 Tl, and corners with 8 Tl (Tl–S–Tl 122°).", "Another structure of this formula, one from the Materials Project in space group R-3m, lies 5 meV per atom above the crystal, which counts as a tie, and its volume is about 4% smaller.", "The relaxed crystal is itself among the listed phases, one from the Materials Project, and the Materials Project or the COD lists a sample in its space group.", "No moments survive from a start with parallel spins.", "The band gap is indirect, from the zone-boundary point k = (1, 0, 0) to a point near k = (0.5, 0.5, 0.26). The least direct gap lies at a point near k = (1, 0, 0.09). Here k is in the reciprocal axes of the conventional cell."]}, "run_times": {"relaxation_and_ground_state": ["Our DFT code, r²SCAN+rVV10 single point, 2 runs (8 atoms): 6 s (4×4×4 k-mesh) and 9 s (45 k-points, spin-polarised) on 4 vCPUs (AMD EPYC).", "Our DFT code, r²SCAN+rVV10 relaxation, 2 runs (8 atoms): 9 s (45 k-points, 6 steps) and 12 s (5×5×5 k-mesh, 5 steps) on 4 vCPUs (AMD EPYC).", "Our DFT code, r²SCAN+rVV10 relaxation (8 atoms, 192 k-points, 2 steps): 5 s on 16 vCPUs (AMD EPYC).", "Our DFT code, r²SCAN+rVV10 single point with band energies, 5 runs (8 atoms, 5×5×5 k-mesh): from 5 s (bands at 12 k-points) to 10 s (bands at 67 k-points) on 4 vCPUs (AMD EPYC), summing to 34 s.", "Our DFT code, r²SCAN+rVV10+SOC single point with band energies (8 atoms, 4×4×4 k-mesh, bands at 12 k-points): 7 s on 16 vCPUs (AMD EPYC).", "Together these used 7.9 vCPU-minutes."]}}